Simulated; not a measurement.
{"series": "Exchange of hydroxide, oxide or water for C₂H₄O₃, to give Ta(V) with 1 × glycolate, at a net charge of q", "what_changes": "the net charge q, by protons", "about": "These values are gathered from the members' own records, and the series may have further members that aren't given here. A pair of members is compared in the methods that have both. The methods disagree on it if two put it in opposite orders, each by more than any stated margin, and it's otherwise too close to tell if one is within that margin. Signs are counted likewise. A percentage is null where the mean size is within the margin. Agreement between methods doesn't show that they're right.", "quantities": [{"quantity": "log₁₀ K of exchange, with 12 outer waters", "methods_and_checks": ["Single points in def2-TZVPD and SMD water, with any CCSD(T) in a local approximation (DLPNO) and near its basis limit, on B3LYP-D4's structures and vibrations of the lowest forms that a learned potential proposed, at 25 °C. Any CCSD(T) has ωB97M-V's outer waters. All methods share their arrangements, which scatter by about 6 kJ/mol a solute, so small differences between members may be chance. We found too few measured constants of this sort to check it. As a rough guide, this is the check of our binding constants. Against 553 binding constants that were measured, or follow from measured constants, ωB97M-V's values with 12 outer waters were 2.5 powers of ten off on average (50% of their mean size), with a mean error of +1.8.", "The local approximation can err more for a metal's oxo ions than for other species. On seven such reactions it was within 0.04 eV of canonical CCSD(T) for four, and off by 1.0, 2.2 and 2.3 powers of ten for the rest, the last being for HMnO₄'s pKa with no outer waters, which it puts at −2.0 against the canonical −4.3 (about 50% off)."], "members": [{"member": "q = 0", "note": "[TaO(OH)₃(H₂O)₂] + C₂H₄O₃ ⇌ [Ta(C₂H₂O₃)(OH)₃(H₂O)] + 2 H₂O.", "ωB97M-V": 6.2, "PBE0-D3(BJ)": 7.5, "r²SCAN-D4": 6.7}, {"member": "q = −1", "note": "[TaO(OH)₄(H₂O)]⁻ + C₂H₄O₃ ⇌ [Ta(C₂H₂O₃)(OH)₄]⁻ + 2 H₂O.", "ωB97M-V": 9.4, "PBE0-D3(BJ)": 11.1, "r²SCAN-D4": 10.3}]}, {"quantity": "log₁₀ K of exchange, with no outer waters", "methods_and_checks": ["Single points in def2-TZVPD and SMD water, with any CCSD(T) in a local approximation (DLPNO) and near its basis limit, on B3LYP-D4's structures and vibrations of the lowest forms that a learned potential proposed, at 25 °C. Each species' form was chosen by ωB97M-V, allowing for outer waters, and so needn't be its lowest without them, or in another method. We found too few measured constants of this sort to check it. As a rough guide, this is the check of our binding constants. Against 553 binding constants that were measured, or follow from measured constants, ωB97M-V's values with no outer waters were 9.3 powers of ten off on average (185% of their mean size), with a mean error of +9.3.", "The local approximation can err more for a metal's oxo ions than for other species. On seven such reactions it was within 0.04 eV of canonical CCSD(T) for four, and off by 1.0, 2.2 and 2.3 powers of ten for the rest, the last being for HMnO₄'s pKa with no outer waters, which it puts at −2.0 against the canonical −4.3 (about 50% off)."], "members": [{"member": "q = 0", "note": "[TaO(OH)₃(H₂O)₂] + C₂H₄O₃ ⇌ [Ta(C₂H₂O₃)(OH)₃(H₂O)] + 2 H₂O.", "ωB97M-V": 10.2, "PBE0-D3(BJ)": 10.5, "r²SCAN-D4": 10.4, "LC-ωPBE-D3(BJ)": 11.2}, {"member": "q = −1", "note": "[TaO(OH)₄(H₂O)]⁻ + C₂H₄O₃ ⇌ [Ta(C₂H₂O₃)(OH)₄]⁻ + 2 H₂O.", "ωB97M-V": 11.6, "PBE0-D3(BJ)": 11.9, "r²SCAN-D4": 12.0, "LC-ωPBE-D3(BJ)": 12.5}]}, {"quantity": "the product's shortest bond from the centre to that ligand, in Å", "methods_and_checks": ["B3LYP-D4 in C-PCM water, with no outer waters. Each species' form was chosen by ωB97M-V, allowing for outer waters, and so needn't be its lowest without them, or in another method."], "members": [{"member": "q = 0", "note": "In [Ta(C₂H₂O₃)(OH)₃(H₂O)].", "B3LYP-D4": 1.95}, {"member": "q = −1", "note": "In [Ta(C₂H₂O₃)(OH)₄]⁻.", "B3LYP-D4": 1.972}]}]}